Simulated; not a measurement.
{"formula": "Cs3OCl", "space_group": "Pnma", "property": "infrared spectrum", "method": {"name": "r²SCAN+rVV10, from the harmonic vibrations at Γ and the Born charges, with the response to a field in r²SCAN", "program": "dft", "known_error": "In our tests of r²SCAN on 200 measured infrared and Raman lines of 41 crystals, half of the frequencies were within 1.6% and nine in ten within 7%, soft ones worst, but no intensity was compared with a measurement."}, "notes": ["By symmetry, the optical modes are 10Ag + 5B1g + 10B2g + 5B3g, seen in Raman spectra alone; 9B1u + 4B2u + 9B3u, seen in infrared spectra alone; and 5Au, seen in neither.", "Only a few kinds of bond are examined in naming a mode's motion, so it may also stretch others.", "The lines are at their harmonic, transverse frequencies. Stability away from Γ wasn't calculated. Intensities are areas, averaged over directions and for a mole of the formula as it's written. A relative one has the largest as 100, and is null where symmetry forbids the line. Brackets give the direction of the field that is absorbed. Only the main shares of the kinetic energy are given.", "The remaining notes are on the crystal's structure and ground state.", "The gap in r²SCAN+rVV10 is typically 20 to 30% too narrow, by our tests."], "caution": "The crystal's structure or ground state is in some doubt; see the notes after the results.", "values": {"infrared_active_lines": 22, "strongest_line_cm-1": 155, "its_intensity_km_per_mol": 455, "total_intensity_km_per_mol": 1448, "highest_polar_longitudinal_frequency_cm-1": 325, "lines": [{"frequency_cm-1": 22, "symmetry": "B1u (∥ c)", "relative_intensity": 0, "raman_active": false, "kinetic_energy": "Cs 94%"}, {"frequency_cm-1": 23, "symmetry": "Au", "relative_intensity": null, "raman_active": false, "kinetic_energy": "Cs 93%"}, {"frequency_cm-1": 29, "symmetry": "Ag", "relative_intensity": null, "raman_active": true, "kinetic_energy": "Cs 88%"}, {"frequency_cm-1": 30, "symmetry": "B1g", "relative_intensity": null, "raman_active": true, "kinetic_energy": "Cs 83%, Cl 17%"}, {"frequency_cm-1": 35, "symmetry": "B2g", "relative_intensity": null, "raman_active": true, "kinetic_energy": "Cs 95%"}, {"frequency_cm-1": 37, "symmetry": "Ag", "relative_intensity": null, "raman_active": true, "kinetic_energy": "Cs 87%"}, {"frequency_cm-1": 39, "symmetry": "B3u (∥ a)", "relative_intensity": 0, "raman_active": false, "kinetic_energy": "Cs 92%"}, {"frequency_cm-1": 41, "symmetry": "B2u (∥ b)", "relative_intensity": 0, "raman_active": false, "kinetic_energy": "Cs 89%"}, {"frequency_cm-1": 42, "symmetry": "B3u (∥ a)", "relative_intensity": 0, "raman_active": false, "kinetic_energy": "Cs 94%"}, {"frequency_cm-1": 44, "symmetry": "B1u (∥ c)", "relative_intensity": 0, "raman_active": false, "kinetic_energy": "Cs 94%"}, {"frequency_cm-1": 48, "symmetry": "B3g", "relative_intensity": null, "raman_active": true, "kinetic_energy": "Cs 99%"}, {"frequency_cm-1": 49, "symmetry": "Au", "relative_intensity": null, "raman_active": false, "kinetic_energy": "Cs 100%"}, {"frequency_cm-1": 52, "symmetry": "B2u (∥ b)", "relative_intensity": 0, "raman_active": false, "kinetic_energy": "Cs 100%"}, {"frequency_cm-1": 52, "symmetry": "B1g", "relative_intensity": null, "raman_active": true, "kinetic_energy": "Cs 98%"}, {"frequency_cm-1": 53, "symmetry": "Au", "relative_intensity": null, "raman_active": false, "kinetic_energy": "Cs 99%"}, {"frequency_cm-1": 53, "symmetry": "B3g", "relative_intensity": null, "raman_active": true, "kinetic_energy": "Cs 100%"}, {"frequency_cm-1": 53, "symmetry": "B2g", "relative_intensity": null, "raman_active": true, "kinetic_energy": "Cs 94%"}, {"frequency_cm-1": 54, "symmetry": "B1g", "relative_intensity": null, "raman_active": true, "kinetic_energy": "Cs 93%"}, {"frequency_cm-1": 54, "symmetry": "Ag", "relative_intensity": null, "raman_active": true, "kinetic_energy": "Cs 96%"}, {"frequency_cm-1": 54, "symmetry": "B3g", "relative_intensity": null, "raman_active": true, "kinetic_energy": "Cs 93%"}, {"frequency_cm-1": 56, "symmetry": "B3u (∥ a)", "relative_intensity": 0, "raman_active": false, "kinetic_energy": "Cs 83%"}, {"frequency_cm-1": 60, "symmetry": "B2g", "relative_intensity": null, "raman_active": true, "kinetic_energy": "Cs 92%"}, {"frequency_cm-1": 62, "symmetry": "Ag", "relative_intensity": null, "raman_active": true, "kinetic_energy": "Cs 95%"}, {"frequency_cm-1": 62, "symmetry": "B2g", "relative_intensity": null, "raman_active": true, "kinetic_energy": "Cs 90%"}, {"frequency_cm-1": 63, "symmetry": "B3u (∥ a)", "relative_intensity": 0, "raman_active": false, "kinetic_energy": "Cs 99%"}, {"frequency_cm-1": 74, "symmetry": "B1u (∥ c)", "relative_intensity": 0, "raman_active": false, "kinetic_energy": "Cs 97%"}, {"frequency_cm-1": 77, "symmetry": "B1u (∥ c)", "relative_intensity": 0, "raman_active": false, "kinetic_energy": "Cs 99%"}, {"frequency_cm-1": 78, "symmetry": "Ag", "relative_intensity": null, "raman_active": true, "kinetic_energy": "Cs 99%"}, {"frequency_cm-1": 81, "symmetry": "B2g", "relative_intensity": null, "raman_active": true, "kinetic_energy": "Cs 98%"}, {"frequency_cm-1": 92, "symmetry": "B2g", "relative_intensity": null, "raman_active": true, "kinetic_energy": "Cs 90%"}, {"frequency_cm-1": 93, "symmetry": "B3u (∥ a)", "relative_intensity": 0, "raman_active": false, "kinetic_energy": "Cs 84%, Cl 15%"}, {"frequency_cm-1": 94, "symmetry": "B1u (∥ c)", "relative_intensity": 0, "raman_active": false, "kinetic_energy": "Cs 82%, Cl 17%"}, {"frequency_cm-1": 97, "symmetry": "Ag", "relative_intensity": null, "raman_active": true, "kinetic_energy": "Cs 88%"}, {"frequency_cm-1": 97, "symmetry": "B3g", "relative_intensity": null, "raman_active": true, "kinetic_energy": "Cl 98%"}, {"frequency_cm-1": 98, "symmetry": "Au", "relative_intensity": null, "raman_active": false, "kinetic_energy": "Cl 98%"}, {"frequency_cm-1": 101, "symmetry": "B2u (∥ b)", "relative_intensity": 14, "raman_active": false, "kinetic_energy": "Cl 83%, Cs 17%"}, {"frequency_cm-1": 102, "symmetry": "B1g", "relative_intensity": null, "raman_active": true, "kinetic_energy": "Cl 81%, Cs 19%"}, {"frequency_cm-1": 106, "symmetry": "Ag", "relative_intensity": null, "raman_active": true, "kinetic_energy": "Cl 76%, Cs 22%"}, {"frequency_cm-1": 106, "symmetry": "B1u (∥ c)", "relative_intensity": 8, "raman_active": false, "kinetic_energy": "Cl 72%, Cs 27%"}, {"frequency_cm-1": 106, "symmetry": "B2g", "relative_intensity": null, "raman_active": true, "kinetic_energy": "Cl 80%, Cs 18%"}, {"frequency_cm-1": 108, "symmetry": "B3u (∥ a)", "relative_intensity": 19, "raman_active": false, "kinetic_energy": "Cl 72%, Cs 27%"}, {"frequency_cm-1": 113, "symmetry": "Ag", "relative_intensity": null, "raman_active": true, "kinetic_energy": "Cl 84%, Cs 15%"}, {"frequency_cm-1": 116, "symmetry": "B3u (∥ a)", "relative_intensity": 2, "raman_active": false, "kinetic_energy": "Cl 77%, Cs 22%"}, {"frequency_cm-1": 119, "symmetry": "B1u (∥ c)", "relative_intensity": 13, "raman_active": false, "kinetic_energy": "Cl 88%"}, {"frequency_cm-1": 133, "symmetry": "B2g", "relative_intensity": null, "raman_active": true, "kinetic_energy": "Cl 86%"}, {"frequency_cm-1": 154, "symmetry": "Au", "relative_intensity": null, "raman_active": false, "kinetic_energy": "O 94%", "motion": "stretches Cs–O"}, {"frequency_cm-1": 155, "symmetry": "B3g", "relative_intensity": null, "raman_active": true, "kinetic_energy": "O 93%", "motion": "stretches Cs–O"}, {"frequency_cm-1": 155, "symmetry": "B2u (∥ b)", "relative_intensity": 100, "raman_active": false, "kinetic_energy": "O 94%", "motion": "stretches Cs–O"}, {"frequency_cm-1": 156, "symmetry": "B1g", "relative_intensity": null, "raman_active": true, "kinetic_energy": "O 93%", "motion": "stretches Cs–O"}, {"frequency_cm-1": 209, "symmetry": "B3u (∥ a)", "relative_intensity": 69, "raman_active": false, "kinetic_energy": "O 93%", "motion": "stretches Cs–O"}, {"frequency_cm-1": 226, "symmetry": "B1u (∥ c)", "relative_intensity": 13, "raman_active": false, "kinetic_energy": "O 88%", "motion": "stretches Cs–O"}, {"frequency_cm-1": 232, "symmetry": "Ag", "relative_intensity": null, "raman_active": true, "kinetic_energy": "O 90%", "motion": "stretches Cs–O"}, {"frequency_cm-1": 235, "symmetry": "B2g", "relative_intensity": null, "raman_active": true, "kinetic_energy": "O 89%", "motion": "stretches Cs–O"}, {"frequency_cm-1": 254, "symmetry": "B1u (∥ c)", "relative_intensity": 78, "raman_active": false, "kinetic_energy": "O 96%", "motion": "stretches Cs–O"}, {"frequency_cm-1": 261, "symmetry": "Ag", "relative_intensity": null, "raman_active": true, "kinetic_energy": "O 96%", "motion": "stretches Cs–O"}, {"frequency_cm-1": 290, "symmetry": "B2g", "relative_intensity": null, "raman_active": true, "kinetic_energy": "O 92%", "motion": "stretches Cs–O"}, {"frequency_cm-1": 318, "symmetry": "B3u (∥ a)", "relative_intensity": 0, "raman_active": false, "kinetic_energy": "O 94%", "motion": "stretches Cs–O"}]}, "structure": {"cell": {"a": 9.389, "b": 4.379, "c": 16.178}, "sites": [["Cs", "4c", 0.0301, 0.25, 0.1006], ["Cs", "4c", 0.1714, 0.25, 0.5007], ["Cs", "4c", 0.2875, 0.25, 0.7894], ["O", "4c", 0.1639, 0.25, 0.9377], ["Cl", "4c", 0.4237, 0.25, 0.1708]], "relaxed_in": "r²SCAN+rVV10", "starting_structure": "a measured one from the Crystallography Open Database"}, "ground_state": {"method": "r²SCAN+rVV10", "program": "dft", "energy_above_hull_meV_per_atom": 0, "magnetic_order": "none"}, "notes_on_the_results": {"notes": ["The Born charges, as means over directions and each element's atoms, are 1.29 for Cs, −2.53 for O and −1.33 for Cl. A line's dipole needn't follow from the mean Born charges, since their principal values run from 0.92 to 1.78 for Cs.", "The remaining notes are on the crystal's structure and ground state.", "Learned potentials relaxed some other structures of this formula and put them higher, and DFT didn't calculate them, so one may still be lower."]}, "run_times": {"this_property": ["r²SCAN+rVV10 finite-difference Γ-point phonons with their ground state (20 atoms, 30 k-points): 2.0 min on 16 vCPUs (AMD EPYC).", "r²SCAN DFPT permittivity and Born charges with their ground state (20 atoms, 30 k-points, further k-points of its own for the field's response): 36 s on 16 vCPUs (AMD EPYC).", "Together these used 42 vCPU-minutes."]}}